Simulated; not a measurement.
{"formula": "Mn2V3Te8", "space_group": "C2/m", "property": "magnetic ground state among collinear orders", "method": {"name": "r²SCAN+rVV10", "program": "dft", "known_error": "On metals of V to Ni other than oxides and halides in our tests, it told rightly whether a magnet has a net moment or is an antiferromagnet in 82 of 96, made strong magnets' net moments 14% too large on average, and gave moments to 13 of 22 that have no magnetic order. Its competing phases and elements may have used any of our builds. Put on one zero, their energies agreed within 0.13 meV per atom in nine of ten, but about one magnetic run in fifty ended in another state."}, "notes": ["The moments are spins alone, and a site's is that within a sphere whose radius is about 0.4 of its atom's shortest bond.", "A label such as V1 counts that element's sites, in the structure's order.", "The values with spin–orbit coupling rest on a further run, with no atom moved and the spins started along c. All the others leave it out.", "The polarisation is averaged over about 0.1 eV.", "Moments that are too large can reverse the polarisation's sign, as they do in iron.", "In our tests, without rVV10, r²SCAN made most magnetic metals' net moments too large, a few by over half. A weak moment can be several times too large, and even a large one may not be real."], "caution": "Some of these results are doubtful; see the notes after them.", "structure": {"cell": {"a": 13.767, "b": 7.684, "c": 6.716, "beta": 108.46}, "sites": [["Mn", "4i", 0.2541, 0, 0.4872], ["V", "2a", 0, 0, 0], ["V", "4h", 0, 0.2291, 0.5], ["Te", "4i", 0.131, 0, 0.7593], ["Te", "4i", 0.3874, 0, 0.2624], ["Te", "8j", 0.1241, 0.2475, 0.2505]], "relaxed_in": "r²SCAN+rVV10", "starting_structure": "a calculated one from the Alexandria database"}, "values": {"magnetic_order": "ferromagnetic", "kind_of_order_is_decided_in_this_method": true, "net_moment_μB_per_formula_unit": 13.37, "magnetisation_T": 0.46, "site_moments_μB": {"Mn": 4.03, "V1": 2.26, "V2": 1.93, "Te1": -0.15, "Te2": -0.2, "Te3": -0.16}, "spin_polarisation_at_fermi_level_percent": 73, "with_spin_orbit": {"sizes_of_spin_moments_μB": {"Mn": 4.04, "V": {"from": 1.95, "to": 2.27}, "Te": 0.16}, "net_spin_moment_μB_per_formula_unit": 13.58}, "without_it_on_the_same_k_points": {"sizes_of_spin_moments_μB": {"Mn": 4.03, "V": {"from": 1.93, "to": 2.26}, "Te": 0.17}, "net_spin_moment_μB_per_formula_unit": 13.38}, "list_of_orders": [{"order": "parallel spins", "energy_meV_per_magnetic_atom": 0}, {"order": "spins opposed in half of the V1–V2 pairs at 3.79 Å, none of the Mn–Mn pairs at 3.85 Å, half of the Mn–V1 pairs at 5.54 Å and half at 5.63 Å", "energy_meV_per_magnetic_atom": 62}, {"order": "spins opposed in none of the V1–V2 pairs at 3.79 Å, half of the Mn–Mn pairs at 3.85 Å, half of the Mn–V1 pairs at 5.54 Å and none at 5.63 Å", "energy_meV_per_magnetic_atom": 65}, {"order": "spins opposed in all of the V1–V2 pairs at 3.79 Å, none of the Mn–Mn pairs at 3.85 Å, all of the Mn–V1 pairs at 5.54 Å and all at 5.63 Å", "energy_meV_per_magnetic_atom": 69}, {"order": "Mn opposed to V (spins opposed in none of the V1–V2 pairs at 3.79 Å, none of the Mn–Mn pairs at 3.85 Å, all of the Mn–V1 pairs at 5.54 Å and all at 5.63 Å)", "energy_meV_per_magnetic_atom": 163}]}, "ground_state": {"method": "r²SCAN+rVV10", "program": "dft", "energy_above_hull_meV_per_atom": 102}, "notes_on_the_results": {"notes": ["By their coarse meshes of k-points, the list's energies can be several meV off.", "The search of magnetic orders also led to another form, with space group Cm and 25.95 Å³ per atom, which is 8 meV per atom lower, and which the energy above the hull doesn't count. That form is ferromagnetic, with moments of up to 4.06 μB within atomic spheres.", "The pairs that Te bridges at over 140° are Mn–Te–V at 5.54 Å (178°) and 5.63 Å (176°).", "This is the lowest state, but for one that is told of below, found from 22 collinear starts. The list's distances and energies, per Mn or V atom, are from rougher runs with fewer k-points, on the structure relaxed from parallel spins. With the two compared states relaxed and with the full k-points, the best other state lies 35 meV per Mn or V atom higher. The list leaves out further states, from +94 up.", "The best other state, which lay at +62 meV per Mn or V atom in the rougher runs, has relaxed into a structure that differs from the ground state's by a strain of up to 1.2% and shifts of up to 0.27 Å. A start with parallel spins that is relaxed from there ends in another form, 8 meV per atom below the one whose results are given here. So the difference between the orders holds a change of structure, and isn't only a coupling of the spins."]}}